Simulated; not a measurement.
{"formula": "Ca2Fe2Si2C", "space_group": "C2/m", "property": "surface energy and work function", "of": {"face": "(2 0 -1)", "termination": "Si, with Fe at 0.50 Å beneath it as cut"}, "method": {"name": "r²SCAN on a slab", "program": "dft", "known_error": "In our r²SCAN tests on four faces of Fe and Ni, work functions were 0.25 to 1.0 eV too low, and Fe's mean surface energy matched measurement; other magnets' are untested."}, "notes": ["The slab was started in the crystal's magnetic order, and no other was tried at the face.", "The surface stress is rough: in our test on one face of a metal, it went from 0.8 to 1.9 N/m with the mesh and the thickness.", "The moments are sizes, for each element's outermost atoms, however deep those lie. Each is within a sphere whose radius is about 0.4 of its atom's shortest bond, so a change in that bond at the face changes the value by that alone.", "The cut breaks 18.8 Ca–Si (3.06 Å), 9.4 Ca–Fe (3.17 Å), 9.4 Fe–Fe (2.92 Å) and 9.4 Fe–Si (2.30 Å) bonds per nm², for the two new faces together.", "The slab is bare and stoichiometric. A learned potential (PET-OMat) chose its cut and starting positions, from which r²SCAN relaxed it. A reconstruction may have been missed, and no other thickness was tried.", "The remaining notes are on the crystal's structure and ground state.", "r²SCAN puts the magnetic metals Cr, Fe and Co too low in energy beside many of their compounds, so one that has been made can seem unstable, most of all where that element is among its competing phases.", "r²SCAN can give a metal moments that are too large, or that the real one lacks, and can choose the wrong order."], "values": {"surface_energy_J_per_m2": 1.64, "work_function_eV": 4.8, "tensile_surface_stress_averaged_over_directions_N_per_m": -0.2, "outer_atoms_move_out_from_slab_middle_A": {"Si": 0.05}, "moment_within_spheres_of_topmost_atoms_μB": {"Fe": 1.44}, "their_moment_within_spheres_in_the_crystal_μB": {"Fe": 1.13}}, "structure": {"cell": {"a": 10.678, "b": 3.975, "c": 6.981, "beta": 130.8}, "sites": [["Ca", "4i", 0.4351, 0, 0.7029], ["Fe", "4i", 0.1976, 0, 0.0886], ["Si", "4i", 0.1631, 0, 0.7273], ["C", "2a", 0, 0, 0]], "relaxed_in": "r²SCAN", "starting_structure": "a calculated one, made by putting other elements into a structure from the Materials Project or the Crystallography Open Database and relaxing it with the learned potential PET-OMat", "slab": {"atoms": 14, "thickness_A": 10.6, "surface_cell": {"a": 3.98, "b": 5.7, "gamma": 69.6}}}, "ground_state": {"method": "r²SCAN", "program": "dft", "energy_above_hull_meV_per_atom": 65, "magnetic_order": "antiferromagnetic"}, "run_times": {"this_property": ["The learned potential PET-OMat, first guess at the structure, which DFT may not use (7 atoms): 17 s on 4 vCPUs (Intel Xeon).", "The learned potential PET-OMat, screening and relaxations of candidate slabs, 3 runs (at most 96 atoms): from 36 s (1 face) to 3.0 min (15 faces) on 16 vCPUs (AMD EPYC), summing to 4.3 min.", "r²SCAN relaxation in a fixed cell, 5 runs (spin-polarised, cell with vacuum): from 43 s (14 atoms, 100 k-points, 5 steps) to 3.7 min (42 atoms, 30 k-points, 6 steps) on 16 vCPUs (AMD EPYC), summing to 10 min.", "r²SCAN single point, 10 runs (spin-polarised): from 39 s (14 atoms, 196 k-points, cell with vacuum) to 4.0 min (42 atoms, 56 k-points, cell with vacuum) on 16 vCPUs (AMD EPYC), summing to 21 min.", "Together these used 9.5 vCPU-hours.", "These runs were for 5 cuts of its faces together."]}}